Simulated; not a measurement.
{"subject": "A step of wet etching: the Si–N bond of Si(OSi(OH)₃)(OH)₂–NHSiH₃, attacked in water by HF with H₃O⁺, with 3 further water molecules", "context": "The cluster is a free molecule that stands for one site of nitride with silica on it, with no lattice to hold it. The etchant is met in acidified HF. Clusters and etchants are crossed systematically, so this needn't be a workable etch, and one step's rate isn't a film's etch rate.", "cluster_smiles": "O[Si](O)(O)O[Si:1](O)(O)[NH:2][SiH3]", "etchant_smiles": "[FH:3].[OH3+]", "numbered_atoms": "1 is the centre, 2 leaves it, and 3 or an atom like it attacks. Protons on N, O, S and halogens are free to move, so the names are of the starting forms.", "total_charge": 1, "method": {"search": "A learned potential (OrbMol-v2), with a correction for the solvent that we fitted to DFT, searched at random for the complexes, intermediates and saddles, with protons passing directly or by way of the other molecules. It kept only paths on which the named etchant breaks the named bond, though a water may bind the centre too, and which leave the cluster's other bonds whole. So an attack by another of the molecules, on another bond or on a capping group may be faster. Most of that search ran on a quicker network that we taught to copy the potential, which then refined the lowest. All structures are closed shells, so no path by way of radicals, or of the solid's own electrons and holes, was searched.", "structures_and_vibrations": "B3LYP-D4 in PySCF, in a C-PCM continuum of water with SMD's radii (but at least 2 Å for metals), then converged the lowest candidates, followed each saddle downhill to both its ends by relaxations in short steps, and gave the vibrations, by differences of its forces. Its basis is def2-SVP on H to F, and def2-TZVP on heavier atoms without the main groups' f functions, with diffuse functions on N, chalcogens and halogens. Every structure, vibration and energy here is from DFT or beyond. ", "energies": "Final energies are single points by PySCF, in the def2-TZVPD basis with density fitting, in SMD's continuum of water at 25 °C, with SMD18's radii for Br and I and at least 2 Å for each metal. Elements past Kr have def2's scalar-relativistic core potentials, and there is no other relativity, no spin–orbit coupling and no counterpoise correction. The second continuum is C-PCM, with 1.2 times the van der Waals radii (1.32 Å for H, and at least 2.4 Å for metals) and no surface tensions. The values in a vacuum are on the same structures. There most ions with two or more negative charges don't bind their last electrons, which only the basis holds in. CCSD(T) is a composite estimate of its basis limit in a vacuum, with ωB97M-V's solvation energy added: Hartree–Fock in quadruple zeta, MP2's correlation extrapolated from triple and quadruple zeta (both by PySCF), and Psi4's DLPNO-CCSD(T) less its local MP2 in triple zeta, with its normal cut-offs, but for a tight one on pairs and looser ones on triples. The bases are jun-cc-pV(n+d)Z for H, B to F and Al to Cl, cc-pwCVnZ for the d block, and aug-cc-pwCVnZ less its highest diffuse shell for the heavier p block, with core potentials from Cu on. The d block's outer cores and the heavier p block's d shells are correlated, and other cores are frozen. On 14 small reactions of ours, the local approximation was 0.014 eV (0.6% of their mean size) from canonical CCSD(T) on average, and at most 0.04 eV (3%), and bound every complex a little too weakly.", "charges_and_bond_orders": "Charges, Wiberg's bond orders (both in intrinsic atomic orbitals) and frontier levels are ωB97M-V's in SMD. Atoms are numbered by their lines in that point's own structure, and angles are in degrees.", "free_energies": "A free energy adds to each method's energy the zero-point and thermal terms of a rigid rotor and harmonic oscillator, with Grimme's free-rotor entropy for soft modes, at 1 mol/L. Each state is the lowest arrangement that was found for it, with no symmetry number or entropy of conformers, so values are for one bond. Changes of conformer and of hydrogen bonds, the moves of protons away from an intermediate's centre or within the reactants' and products' complexes, and a metal's uptake of water are all taken to be fast.", "barriers_and_rates": "The barrier is the largest rise in free energy along the path, from the separate reactants, their complex, or any intermediate that is reached before that rise's top. B3LYP-D4, with estimated thermal terms, judges which minima off the path are so reached. But where such a minimum seemed deep enough to raise the barrier, and its way in lay within about 30 kJ/mol of that top, ωB97M-V at 25 °C settles it for all methods. Every method's barrier is along the path that is lowest by ωB97M-V, which needn't be its own lowest. Rates are Eyring's, with no tunnelling or recrossing. The continuum is that of pure water at 25 °C at every temperature, which is a rough stand-in for a hot or concentrated bath, and its own entropy is counted in the energy. Bringing molecules together costs a gas's entropy here, so a barrier from the separate reactants probably grows too fast with temperature, by roughly 15 kJ/mol in 100 K, and these rates give no reliable activation energy."}, "known_errors": "These calculations missed their check against measurements, in every method. On 31 measured rates of molecules in water, ωB97M-V's barriers are 13 kJ/mol (17%) off on average, which is over a hundredfold in rate. It orders 49 of 53 clearly different pairs of molecules' rates rightly, but its differences are about as far off as the measured ones are large. Against 19 etch rates of Si, Ge and their compounds, each taken as one site's barrier, it's 27 kJ/mol (30%) off, and orders only 16 of 21 clear pairs rightly, so it doesn't predict selectivities. Its 22 activation energies are 30 kJ/mol (51%) too low on average. No molecule tested an oxidation, fluoride's attack on Si, or any bond of Si or Ge but Si–O, and nothing tested HfO₂, ZrO₂, a low-k film or any III–V compound but AlN. For Si–N bonds, ωB97M-V's barriers are 38 kJ/mol (40%) too low on average against six etch rates of silicon nitride, and they wrongly make it faster than silica in dilute HF. In our own tests, three new searches in place of the one, with an earlier and less thorough way of following them up, moved 102 barriers by 4 kJ/mol (6%) on average, 13 of them by over 10, and by at most 26. Converging and vibrating the structures again in a triple-zeta basis on every atom moved 21 smaller cases' barriers by 1.2 kJ/mol (1.4%) on average, and by at most 4. The forces leave out the grid's response. Adding it, on a finer grid, moved 34 structures' free energies by 0.3 kJ/mol on average (0.4% of a typical barrier), and by at most 3.", "separate_reactants": {"about": "The zero of every level is the cluster alone at 1 mol/L, and the etchant together with its waters at 1 mol/L, each in the continuum. That leaves out the coming together of HF and H₃O⁺ from a dilute bath, whose free energy is +21 kJ/mol by ωB97M-V at 1 mol/L, from three waters round each.", "cluster": {"centre": "Si6", "centre's_charge": 1.92, "centre's_neighbours": [{"atoms": "Si6–N9", "group": "NH(Si), which leaves", "length_ang": 1.702, "bond_order": 0.79, "charge": -1.21, "hydrogen_bonds_accepted": 0}, {"atoms": "Si6–O5", "group": "O(Si)", "length_ang": 1.635, "bond_order": 0.68, "charge": -1.02, "hydrogen_bonds_accepted": 0, "angle_from_the_leaving_atom": 104}, {"atoms": "Si6–O7", "group": "OH", "length_ang": 1.637, "bond_order": 0.76, "charge": -0.91, "hydrogen_bonds_accepted": 0, "angle_from_the_leaving_atom": 115}, {"atoms": "Si6–O8", "group": "OH", "length_ang": 1.64, "bond_order": 0.75, "charge": -0.91, "hydrogen_bonds_accepted": 0, "angle_from_the_leaving_atom": 115}], "highest_filled_eV": -9.941, "lowest_empty_eV": 0.56, "imaginary_modes_counted_as_real_per_cm": ["16i"]}, "etchant_with_its_waters": {"molecules": "HF + H₃O⁺ + 3 H₂O", "highest_filled_eV": -12.274, "imaginary_modes_counted_as_real_per_cm": ["30i"]}}, "mechanism": "associative: the centre takes a new group, and the bond breaks afterwards", "lowest_path_found": [{"point": "the reactants' complex", "molecules": "Si₃H₁₀NO₆⁺ + F⁻ + H₃O⁺ + 3 H₂O", "free_energy_at_25_C_kJ_per_mol": {"ωB97M-V": 18.7, "PBE0-D3(BJ)": 10.4, "r²SCAN-D4": 10.9, "LC-ωPBE-D3(BJ)": 19.4, "ωB97M-V in C-PCM": 12.9}, "energy_without_thermal_terms_by_ωB97M-V_kJ_per_mol": -69.3, "centre": "Si6", "centre's_charge": 1.95, "centre's_neighbours": [{"atoms": "Si6–N9", "group": "NH₂(Si), which leaves", "length_ang": 1.825, "bond_order": 0.56, "charge": -0.98, "hydrogen_bonds_accepted": 0}, {"atoms": "Si6–O5", "group": "O(Si)", "length_ang": 1.602, "bond_order": 0.76, "charge": -1.01, "hydrogen_bonds_accepted": 0, "angle_from_the_leaving_atom": 104}, {"atoms": "Si6–O7", "group": "OH", "length_ang": 1.62, "bond_order": 0.78, "charge": -0.89, "hydrogen_bonds_accepted": 0, "angle_from_the_leaving_atom": 107}, {"atoms": "Si6–O8", "group": "OH", "length_ang": 1.601, "bond_order": 0.84, "charge": -0.92, "hydrogen_bonds_accepted": 0, "angle_from_the_leaving_atom": 108}]}, {"point": "saddle 1", "what": "Between the two ends of its descents, Si6–F11 forms.", "unstable_mode_per_cm": "164i", "that_mode_mostly_changes": ["Si6–F11"], "free_energy_at_25_C_kJ_per_mol": {"ωB97M-V": 26.6, "PBE0-D3(BJ)": 28.7, "r²SCAN-D4": 22.8, "LC-ωPBE-D3(BJ)": 33.5, "ωB97M-V in C-PCM": 22.6}, "energy_without_thermal_terms_by_ωB97M-V_kJ_per_mol": -67.9, "centre": "Si6", "centre's_charge": 1.91, "centre's_neighbours": [{"atoms": "Si6–N9", "group": "NH₂(Si), which leaves", "length_ang": 1.869, "bond_order": 0.51, "charge": -0.94, "hydrogen_bonds_accepted": 0}, {"atoms": "Si6–O5", "group": "O(Si)", "length_ang": 1.616, "bond_order": 0.72, "charge": -1.01, "hydrogen_bonds_accepted": 0, "angle_from_the_leaving_atom": 96}, {"atoms": "Si6–O7", "group": "OH", "length_ang": 1.627, "bond_order": 0.79, "charge": -0.9, "hydrogen_bonds_accepted": 0, "angle_from_the_leaving_atom": 96}, {"atoms": "Si6–O8", "group": "OH", "length_ang": 1.611, "bond_order": 0.81, "charge": -0.92, "hydrogen_bonds_accepted": 0, "angle_from_the_leaving_atom": 99}, {"atoms": "Si6–F11", "group": "F", "length_ang": 2.355, "bond_order": 0.17, "charge": -0.62, "hydrogen_bonds_accepted": 2, "angle_from_the_leaving_atom": 173}]}, {"point": "intermediate 1", "what": "an adduct", "molecules": "Si₃H₁₀NO₆F + H₃O⁺ + 3 H₂O", "free_energy_at_25_C_kJ_per_mol": {"ωB97M-V": -20.2, "PBE0-D3(BJ)": -18.5, "r²SCAN-D4": -21.4, "LC-ωPBE-D3(BJ)": -16.3, "ωB97M-V in C-PCM": -24.9}, "energy_without_thermal_terms_by_ωB97M-V_kJ_per_mol": -114.3, "centre": "Si6", "centre's_charge": 1.91, "centre's_neighbours": [{"atoms": "Si6–N9", "group": "NH₂(Si), which leaves", "length_ang": 1.965, "bond_order": 0.43, "charge": -0.94, "hydrogen_bonds_accepted": 0}, {"atoms": "Si6–O5", "group": "O(Si)", "length_ang": 1.645, "bond_order": 0.66, "charge": -1.02, "hydrogen_bonds_accepted": 0, "angle_from_the_leaving_atom": 89}, {"atoms": "Si6–O7", "group": "OH", "length_ang": 1.658, "bond_order": 0.73, "charge": -0.9, "hydrogen_bonds_accepted": 0, "angle_from_the_leaving_atom": 86}, {"atoms": "Si6–O8", "group": "OH", "length_ang": 1.683, "bond_order": 0.67, "charge": -0.86, "hydrogen_bonds_accepted": 1, "angle_from_the_leaving_atom": 87}, {"atoms": "Si6–F11", "group": "F", "length_ang": 1.719, "bond_order": 0.5, "charge": -0.61, "hydrogen_bonds_accepted": 1, "angle_from_the_leaving_atom": 177}]}, {"point": "saddle 2", "what": "Between the two ends of its descents, Si6–N9 breaks.", "unstable_mode_per_cm": "156i", "that_mode_mostly_changes": ["Si6–N9"], "free_energy_at_25_C_kJ_per_mol": {"ωB97M-V": -5.6, "PBE0-D3(BJ)": 0.8, "r²SCAN-D4": -6.1, "LC-ωPBE-D3(BJ)": 5.8, "ωB97M-V in C-PCM": -4.6}, "energy_without_thermal_terms_by_ωB97M-V_kJ_per_mol": -94.6, "centre": "Si6", "centre's_charge": 1.95, "centre's_neighbours": [{"atoms": "Si6–N9", "group": "NH₂(Si), which leaves", "length_ang": 2.476, "bond_order": 0.19, "charge": -0.98, "hydrogen_bonds_accepted": 0}, {"atoms": "Si6–O5", "group": "O(Si)", "length_ang": 1.629, "bond_order": 0.71, "charge": -1.01, "hydrogen_bonds_accepted": 0, "angle_from_the_leaving_atom": 81}, {"atoms": "Si6–O7", "group": "OH", "length_ang": 1.638, "bond_order": 0.74, "charge": -0.88, "hydrogen_bonds_accepted": 1, "angle_from_the_leaving_atom": 84}, {"atoms": "Si6–O8", "group": "OH", "length_ang": 1.635, "bond_order": 0.77, "charge": -0.9, "hydrogen_bonds_accepted": 0, "angle_from_the_leaving_atom": 79}, {"atoms": "Si6–F11", "group": "F", "length_ang": 1.659, "bond_order": 0.56, "charge": -0.59, "hydrogen_bonds_accepted": 1, "angle_from_the_leaving_atom": 177}]}, {"point": "the products' complex", "molecules": "Si₂H₅O₆F + SiH₆N⁺ + 4 H₂O", "free_energy_at_25_C_kJ_per_mol": {"ωB97M-V": -72.8, "PBE0-D3(BJ)": -73.0, "r²SCAN-D4": -73.5, "LC-ωPBE-D3(BJ)": -63.3, "ωB97M-V in C-PCM": -90.3}, "energy_without_thermal_terms_by_ωB97M-V_kJ_per_mol": -160.0, "centre": "Si6", "centre's_charge": 2.01, "centre's_neighbours": [{"atoms": "Si6–N9", "group": "NH₃(Si), which leaves", "length_ang": 3.826, "bond_order": 0, "charge": -0.79, "hydrogen_bonds_accepted": 0}, {"atoms": "Si6–O5", "group": "O(Si)", "length_ang": 1.618, "bond_order": 0.72, "charge": -1.03, "hydrogen_bonds_accepted": 0}, {"atoms": "Si6–O7", "group": "OH", "length_ang": 1.623, "bond_order": 0.77, "charge": -0.92, "hydrogen_bonds_accepted": 1}, {"atoms": "Si6–O8", "group": "OH", "length_ang": 1.618, "bond_order": 0.79, "charge": -0.93, "hydrogen_bonds_accepted": 0}, {"atoms": "Si6–F11", "group": "F", "length_ang": 1.604, "bond_order": 0.63, "charge": -0.58, "hydrogen_bonds_accepted": 0}]}], "barrier": {"at_25_C_kJ_per_mol": {"ωB97M-V": 26.6, "PBE0-D3(BJ)": 28.7, "r²SCAN-D4": 22.8, "LC-ωPBE-D3(BJ)": 33.5, "ωB97M-V in C-PCM": 22.6}, "range_over_the_methods_kJ_per_mol": 10.9, "that_range_as_percent_of_ωB97M-V's_barrier": 41, "by_ωB97M-V_it_runs": "from the separate reactants to saddle 1", "its_parts_by_ωB97M-V_kJ_per_mol": {"energy_in_a_vacuum": -155.8, "the_continuum": 87.9, "zero_point_energy": 29.6, "thermal_enthalpy": -6.7, "minus_T_times_entropy": 71.6}, "the_same_rise_by_the_structures'_B3LYP-D4_kJ_per_mol": 20.9}, "rates": [{"celsius": 25, "barrier_by_ωB97M-V_kJ_per_mol": 26.6, "log10_of_the_rate_per_second_with_1_mol_per_L_of_etchant_with_its_parts_together": {"ωB97M-V": 8.1, "PBE0-D3(BJ)": 7.8, "r²SCAN-D4": 8.8, "LC-ωPBE-D3(BJ)": 6.9, "ωB97M-V in C-PCM": 8.8}}, {"celsius": 80, "barrier_by_ωB97M-V_kJ_per_mol": 39.5, "log10_of_the_rate_per_second_with_1_mol_per_L_of_etchant_with_its_parts_together": {"ωB97M-V": 7.0, "PBE0-D3(BJ)": 6.7, "r²SCAN-D4": 7.6, "LC-ωPBE-D3(BJ)": 6.0, "ωB97M-V in C-PCM": 7.6}}], "net_reaction": {"about": "That bond's reaction with the neutral reagent, between separate molecules in the continuum with no explicit water, each at 1 mol/L but for water, which is pure. Against eight measured equilibria, ωB97M-V's net reactions are 28 kJ/mol (109%) too favourable for the four in which HF replaces a borate's OH, and 6 (47%) off on average for the rest. Against the NBS tables (Wagman et al., J. Phys. Chem. Ref. Data 11, Suppl. 2, 1982), ωB97M-V in SMD hydrates a lone HF 14 kJ/mol (43%) too weakly, and a water 4 kJ/mol (16%) too strongly, which by itself makes the side with HF too high.", "smiles": "F + O[Si](O)(O)O[Si](O)(O)N[SiH3] >> N[SiH3] + O[Si](O)(O)O[Si](O)(O)F", "free_energy_at_25_C_kJ_per_mol": {"ωB97M-V": -68.6, "PBE0-D3(BJ)": -64.0, "r²SCAN-D4": -74.2, "LC-ωPBE-D3(BJ)": -61.9, "CCSD(T)": -69.9, "ωB97M-V in C-PCM": -72.2}, "energy_without_thermal_terms_by_ωB97M-V_kJ_per_mol": -58.9}, "other_saddles_or_held_points": {"about": "These are the structures' own B3LYP-D4 energies, with no thermal terms, above the reactants' complex. None is on the paths above.", "list": [{"between": ["intermediate 1", "an adduct"], "is_a_saddle": true, "energy_kJ_per_mol": -0.6, "changing_bonds_ang": ["O–H 1.18", "O–H 1.23"]}, {"between": ["the products' complex", "an adduct"], "is_a_saddle": true, "energy_kJ_per_mol": 15.8, "changing_bonds_ang": ["Si–N 2.41", "O–H 1.45", "O–H 1.06"]}]}, "starts_in_the_search": 10177, "series": ["Si(OH)₂R–NHSiH₃, in which what changes is the group R on the centre", "Si(OSi(OH)₃)(OH)₂–NHSiH₃ with each etchant"], "structures_ang": {"the separate cluster": ["O -2.575 -1.842 -0.080", "Si -1.360 -1.075 -0.852", "O -0.640 -1.980 -2.007", "O -1.985 0.238 -1.595", "O -0.277 -0.688 0.290", "Si 0.190 0.273 1.528", "O 0.645 -0.624 2.820", "O -1.072 1.108 2.158", "N 1.421 1.245 0.867", "Si 2.025 1.239 -0.762", "H -3.312 -2.202 -0.596", "H -0.121 -2.755 -1.745", "H -1.404 0.783 -2.149", "H 1.427 -1.189 2.734", "H -1.462 1.815 1.622", "H 1.875 1.906 1.500", "H 2.972 2.371 -0.892", "H 2.731 -0.025 -1.098", "H 0.921 1.402 -1.743"], "the reactants' complex": ["O 0.694 -0.624 3.126", "Si 1.786 -0.930 1.981", "O 3.226 -0.730 2.717", "O 1.638 -2.420 1.292", "O 1.629 0.048 0.689", "Si 1.250 1.243 -0.309", "O 2.539 1.877 -1.058", "O 0.421 2.461 0.319", "N 0.222 0.453 -1.593", "Si 0.598 0.760 -3.360", "F -1.750 -0.463 2.406", "O -2.507 0.932 -0.959", "O -0.055 -2.290 -0.851", "O -1.896 1.983 1.470", "O -2.253 -1.385 0.235", "H -0.275 -0.575 2.870", "H 4.039 -0.913 2.222", "H 1.649 -3.208 1.856", "H 3.328 1.343 -1.237", "H -2.016 -1.023 1.212", "H 0.221 -0.584 -1.427", "H 0.547 2.220 -3.549", "H 1.935 0.191 -3.607", "H -0.460 0.058 -4.110", "H -0.782 0.716 -1.431", "H -3.244 1.227 -1.514", "H -2.494 1.502 -0.153", "H -0.449 2.317 0.797", "H 0.592 -2.510 -0.139", "H -0.103 -3.057 -1.441", "H -1.875 1.110 1.945", "H -2.285 2.630 2.078", "H -2.451 -0.559 -0.309", "H -1.421 -1.799 -0.169"], "saddle 1": ["O -2.045 -1.261 -0.954", "Si -0.481 -1.644 -1.120", "O -0.511 -3.244 -1.438", "O 0.260 -0.784 -2.306", "O 0.356 -1.350 0.254", "Si 1.524 -0.658 1.130", "O 3.075 -1.092 0.901", "O 1.213 0.796 1.750", "N 1.267 -1.688 2.668", "Si -0.483 -2.050 3.093", "F 2.043 0.455 -0.880", "O -2.511 1.399 -0.814", "O -0.834 1.663 -2.987", "O -0.612 2.504 0.762", "O 0.943 2.582 -1.313", "H -2.290 -0.304 -0.859", "H 0.327 -3.704 -1.595", "H 1.056 -0.304 -1.952", "H 3.486 -0.671 0.127", "H 0.367 2.714 -0.490", "H 1.776 -2.579 2.567", "H -0.891 -3.179 2.241", "H -0.483 -2.404 4.526", "H -1.242 -0.816 2.829", "H 1.729 -1.224 3.463", "H -3.430 1.709 -0.844", "H -2.110 1.636 -1.682", "H 0.519 1.403 1.385", "H -0.533 0.725 -2.984", "H -0.932 1.928 -3.915", "H -0.892 3.265 1.294", "H -1.422 2.140 0.317", "H 1.475 1.694 -1.121", "H 0.288 2.341 -2.049"], "intermediate 1": ["O -2.107 -1.268 -0.563", "Si -0.662 -1.263 -1.348", "O -0.371 -2.685 -2.100", "O -0.716 -0.114 -2.503", "O 0.435 -0.966 -0.211", "Si 1.614 -0.094 0.534", "O 2.859 -0.887 1.289", "O 1.351 1.562 0.674", "N 0.643 -0.287 2.231", "Si 0.620 -1.936 2.973", "F 2.536 0.127 -0.900", "O -1.807 2.309 -1.838", "O -2.251 0.349 1.633", "O -1.144 2.415 0.603", "O 1.676 0.497 -3.483", "H -2.913 -1.499 -1.050", "H -0.235 -3.483 -1.567", "H 0.142 0.129 -2.961", "H 3.646 -1.037 0.745", "H 1.816 2.095 0.010", "H 1.042 0.378 2.906", "H 0.640 -2.943 1.897", "H 1.791 -2.046 3.862", "H -0.634 -2.039 3.751", "H -0.332 0.027 2.096", "H -1.392 2.997 -2.383", "H -1.432 1.451 -2.158", "H -1.403 2.415 -0.405", "H -3.103 0.402 2.091", "H -2.362 -0.284 0.883", "H -1.665 1.646 1.039", "H -0.173 2.147 0.657", "H 1.753 1.415 -3.786", "H 2.140 0.471 -2.621"], "saddle 2": ["O 0.682 -3.398 0.356", "Si 0.068 -2.038 1.007", "O -0.115 -2.226 2.611", "O -1.408 -1.636 0.389", "O 1.129 -0.859 0.651", "Si 1.311 0.694 0.196", "O 0.098 1.326 -0.705", "O 2.841 1.240 0.013", "N 1.971 -0.394 -1.929", "Si 2.207 0.637 -3.335", "F 0.948 1.461 1.622", "O -2.702 0.259 1.735", "O -1.377 -0.506 -2.082", "O -2.229 2.288 0.327", "O -0.818 0.319 3.533", "H 0.215 -4.239 0.471", "H -0.366 -1.420 3.118", "H -1.449 -1.324 -0.554", "H -0.355 0.732 -1.350", "H 3.166 1.819 0.721", "H 2.826 -0.862 -1.618", "H 3.135 1.727 -2.964", "H 2.771 -0.100 -4.495", "H 0.886 1.184 -3.714", "H -0.137 0.885 3.121", "H -2.549 1.129 1.164", "H 1.279 -1.132 -2.086", "H -2.318 -0.501 1.195", "H -2.236 -0.177 -2.393", "H -1.018 -1.025 -2.819", "H -2.124 3.093 0.859", "H -1.329 2.074 -0.024", "H -0.922 0.628 4.447", "H -2.081 0.341 2.532"], "the products' complex": ["O 1.261 0.503 -2.808", "Si 0.781 1.766 -1.903", "O 1.345 1.693 -0.372", "O 1.345 3.149 -2.557", "O -0.853 1.821 -1.824", "Si -2.211 1.268 -1.140", "O -2.149 -0.338 -0.916", "O -2.578 2.030 0.239", "N -0.897 -1.005 1.644", "Si -1.602 -1.930 3.042", "F -3.413 1.617 -2.143", "O -0.121 -1.678 -1.988", "O 3.229 -0.140 0.198", "O 1.305 -2.109 0.272", "O -0.354 1.786 1.776", "H 0.811 -0.361 -2.626", "H 2.081 1.059 -0.163", "H 1.075 3.391 -3.457", "H -1.465 -0.886 -1.397", "H 1.673 -2.973 0.514", "H -1.549 -0.911 0.841", "H -2.797 -1.181 3.472", "H -1.929 -3.271 2.521", "H -0.551 -1.964 4.076", "H 0.409 -1.973 -1.203", "H 2.063 -1.477 0.268", "H 0.355 1.864 1.093", "H -1.858 2.043 0.921", "H 3.726 0.018 1.017", "H 3.903 -0.246 -0.493", "H -0.037 -1.454 1.243", "H -0.633 -0.023 1.889", "H -0.263 -2.460 -2.542", "H -0.103 2.372 2.507"]}, "run_times": ["search by a learned potential (OrbMol-v2) plus a model of solvation (34 atoms): 929 s on 32 vCPUs (AMD EPYC).", "convergence of saddles, with the descents to their ends, by B3LYP-D4 in C-PCM water, in PySCF, 4 runs (34 atoms): 1,073 to 1,530 s each on 16 vCPUs (AMD EPYC, Intel Xeon).", "relaxation of the lowest candidates by B3LYP-D4 in C-PCM water, in PySCF, 3 runs (34 atoms): 511 to 703 s each on 16 vCPUs (AMD EPYC, Intel Xeon).", "vibrations by B3LYP-D4 in C-PCM water, in PySCF, 5 runs (34 atoms): 999 to 1,547 s each on 32 vCPUs (AMD EPYC, Intel Xeon).", "search by a learned potential (OrbMol-v2) plus a model of solvation, 3 runs (14 to 19 atoms): 110 to 392 s each on 16 vCPUs (AMD EPYC, Intel Xeon).", "relaxation of the lowest candidates by B3LYP-D4 in C-PCM water, in PySCF, 2 runs (14 to 19 atoms): 283 to 333 s each on 8 vCPUs (AMD EPYC).", "vibrations by B3LYP-D4 in C-PCM water, in PySCF, 2 runs (14 to 19 atoms): 184 to 496 s each on 16 vCPUs (AMD EPYC).", "relaxation of the lowest candidates by B3LYP-D4 in C-PCM water, in PySCF, 3 runs (2 to 15 atoms): 12 to 165 s each on 4 vCPUs (AMD EPYC, Intel Xeon).", "vibrations by B3LYP-D4 in C-PCM water, in PySCF, 3 runs (2 to 15 atoms): 7 to 311 s each on 4 vCPUs (AMD EPYC).", "search by a learned potential (OrbMol-v2) plus a model of solvation, 2 runs (2 to 7 atoms): 11 to 22 s each on 4 vCPUs (AMD EPYC).", "def2-TZVPD single points in PySCF, in four functionals in SMD water, and in ωB97M-V also in C-PCM and a vacuum, 5 runs (34 atoms): 1,033 to 1,176 s each on 8 vCPUs (AMD EPYC).", "def2-TZVPD single points in PySCF, in four functionals in SMD water, and in ωB97M-V also in C-PCM and a vacuum, 5 runs (2 to 19 atoms): 11 to 468 s each on 4 vCPUs (AMD EPYC)."]}